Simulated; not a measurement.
{"formula": "LaSeF", "space_group": "P-6m2", "property": "Seebeck coefficient against doping and temperature", "of": {"carriers": "electrons"}, "method": {"name": "Boltzmann equation at a constant relaxation time, on r²SCAN's bands with spin–orbit coupling", "program": "The DFT code and BoltzTraP2 26.3.1", "known_error": "In our only tests with gaps over 1 eV in r²SCAN, on three oxides and TiCoSb, whose gaps reach 2.2 eV, it fell short of all 14 measured coefficients, typically by a third."}, "notes": ["BoltzTraP2 interpolated the bands from 83 k-points that symmetry leaves distinct, and misses further points near the edges by about 1 meV.", "Each mass is that of one parabolic band with as many electrons and the same conductivity or Seebeck coefficient.", "The values without an axis are for grains of all orientations side by side.", "While one sign of carrier conducts, the coefficient depends on how the relaxation time changes with energy, and not on its length. The second set of values has scattering in proportion to the density of states, which in doped crystals missed measurements by more, nearly always falling short, and sometimes had the wrong sign.", "The highest power factor is sought among the dopings of 10¹⁷ to 10²¹ per cm³ that give the coefficient the carriers' own sign, and leave the Fermi level within 0.5 eV of the gap.", "Doping only moves the Fermi level in the static crystal's bands, which is crude at 10²¹ per cm³. Phonon drag and polarons are left out, and whether the crystal can be so doped or so heated isn't calculated.", "The remaining notes are on the crystal's structure and ground state.", "The gap in r²SCAN is typically 20 to 30% too narrow, by our tests."], "caution": "Some of these results are doubtful; see the notes after them.", "values": {"net_doping_per_cm3": [1e+18, 1e+19, 1e+20, 1e+21], "seebeck_coefficient_microvolt_per_K": {"300 K": [-377, -189, -59, null], "600 K": [-470, -276, -110, null], "900 K": [-526, -330, -152, null]}, "seebeck_coefficient_with_scattering_by_density_of_states_microvolt_per_K": {"300 K": [-324, -144, -31, null], "600 K": [-414, -222, -66, null], "900 K": [-467, -271, -98, null]}, "seebeck_coefficient_by_axis_microvolt_per_K": {"a": {"300 K": [-375, -188, -57, null], "600 K": [-467, -273, -108, null], "900 K": [-523, -326, -148, null]}, "c": {"300 K": [-379, -191, -61, null], "600 K": [-474, -280, -115, null], "900 K": [-532, -336, -159, null]}}, "conductivity_over_relaxation_time_1e18_per_ohm_m_s": {"300 K": [0.067, 0.66, 5.8, null], "600 K": [0.062, 0.62, 5.6, null], "900 K": [0.058, 0.58, 5.3, null]}, "conductivity_over_relaxation_time_by_axis_1e18_per_ohm_m_s": {"a": {"300 K": [0.064, 0.63, 5.5, null], "600 K": [0.059, 0.58, 5.2, null], "900 K": [0.054, 0.54, 4.9, null]}, "c": {"300 K": [0.072, 0.71, 6.6, null], "600 K": [0.069, 0.68, 6.4, null], "900 K": [0.065, 0.65, 6.2, null]}}, "undoped_seebeck_coefficient_microvolt_per_K": {"900 K": -412}, "undoped_seebeck_coefficient_with_scattering_by_density_of_states_microvolt_per_K": {"900 K": -820}, "undoped_seebeck_coefficient_by_axis_microvolt_per_K": {"a": {"900 K": -382}, "c": {"900 K": -462}}, "undoped_conductivity_over_relaxation_time_1e18_per_ohm_m_s": {"900 K": 0.00022}, "undoped_conductivity_over_relaxation_time_by_axis_1e18_per_ohm_m_s": {"a": {"900 K": 0.00021}, "c": {"900 K": 0.00024}}, "undoped_carriers_of_each_sign_per_cm3": {"900 K": 2800000000000000.0}, "fermi_level_above_the_conduction_band_bottom_eV": {"300 K": [-0.05, 0.02, 0.18, null], "600 K": [-0.15, -0.03, 0.16, null], "900 K": [-0.28, -0.1, 0.14, null]}, "conductivity_mass_in_electron_masses": {"300 K": [0.42, 0.43, 0.48, null], "600 K": [0.45, 0.46, 0.5, null], "900 K": [0.49, 0.49, 0.53, null]}, "seebeck_mass_in_electron_masses": {"300 K": [0.4, 0.41, 0.43, null], "600 K": [0.42, 0.42, 0.44, null], "900 K": [0.43, 0.43, 0.45, null]}, "highest_power_factor_over_relaxation_time_1e10_W_per_m_K2_s": {"300 K": 2.5, "600 K": 7.0, "900 K": 12}, "doping_at_that_power_factor_per_cm3": {"300 K": 2e+19, "600 K": 7e+19, "900 K": 1e+20}, "seebeck_coefficient_at_that_power_factor_microvolt_per_K": {"300 K": -130, "600 K": -136, "900 K": -138}, "gap_of_these_bands_eV": 1.59}, "structure": {"cell": {"a": 4.199, "c": 4.206}, "sites": [["La", "1a", 0, 0, 0], ["Se", "1d", "1/3", "2/3", 0.5], ["F", "1e", "2/3", "1/3", 0]], "relaxed_in": "r²SCAN", "starting_structure": "a calculated one from the Alexandria database"}, "ground_state": {"method": "r²SCAN", "program": "dft", "energy_above_hull_meV_per_atom": 16, "magnetic_order": "none"}, "notes_on_the_results": {"notes": ["The bands have a gap of 1.59 eV, against a gap of 1.73 eV without spin–orbit coupling. r²SCAN puts empty f bands too low and filled ones too high, so these results would be unreliable if the narrow f bands of La lay near a band edge, which this calculation doesn't tell.", "Within 0.3 eV of their bottom, the conduction bands have minima at Γ (one valley).", "The undoped values hang on the gap, and the coefficient above all on the assumption that electrons and holes have the same relaxation time. At 900 K they hold only for a perfect crystal, since a real one's defects can outnumber so few carriers. At 900 K the coefficient can be tens of μV/K off, since the sums count no state over 18 kT from the Fermi level. At 300 and 600 K the gap is too wide for the sums to give them.", "A null Seebeck coefficient at one doping is where the Fermi level would lie over 0.5 eV beyond the gap, which wasn't calculated.", "The remaining notes are on the crystal's structure and ground state.", "The crystal lies 16 meV per atom above another structure of this formula, one from the Materials Project in space group P6_3/mmc."]}, "run_times": {"this_property": ["r²SCAN+SOC single point with band energies, 3 runs (3 atoms, 6×6×6 k-mesh): from 11 s (bands at 37 k-points) to 26 s (bands at 60 k-points) on 4 vCPUs (Intel Xeon), summing to 50 s.", "BoltzTraP2, band interpolation and Boltzmann transport (3 atoms, 8 bands, 83 irreducible k-points): 10 s on 4 vCPUs (AMD EPYC).", "BoltzTraP2, band interpolation and search for valleys (3 atoms, 8 bands, 83 irreducible k-points): 5 s on 4 vCPUs (AMD EPYC).", "Together these used 4.3 vCPU-minutes."]}}